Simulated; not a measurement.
{"formula": "C16H13NO6W", "space_group": "P-1", "property": "Bader charges", "method": {"name": "r²SCAN+rVV10, with Bader's analysis of the density", "program": "our DFT code", "known_error": "In our tests on over 100 crystals, our DFT code's and VASP's mean charges of an element differed by 0.01 e in the median, and by about 0.3 e at most, in perchlorates, where our DFT code's match a calculation with all the electrons."}, "notes": ["Sites are numbered by element in the order of the structure's list, and are given only where an element's atoms differ by 0.05 e or more.", "A Bader charge is not an oxidation state: in a salt it's usually smaller, and in an alloy it also counts how the atoms share the space.", "Our own script averages the atoms' charges, and gives any maximum of the density on a bond between two like atoms of a non-metal or metalloid to those atoms.", "The values leave out spin–orbit coupling.", "The remaining notes are on the crystal's structure and ground state.", "In a crystal of molecules, the gap in r²SCAN+rVV10 was typically 35 to 45% narrower than by G₀W₀ in our tests."], "structure": {"cell": {"a": 5.903, "b": 9.206, "c": 14.562, "alpha": 82.19, "beta": 83.81, "gamma": 86.49}, "sites": [["N", "2i", 0.1748, 0.2318, 0.1886], ["H", "2i", -0.0042, 0.2378, 0.0721], ["H", "2i", 0.0762, 0.6825, 0.6413], ["H", "2i", 0.1076, 0.6186, 0.8012], ["H", "2i", 0.0717, 0.5181, 0.4196], ["H", "2i", 0.11, 0.403, 0.9345], ["H", "2i", 0.1611, 0.4629, 0.1781], ["H", "2i", 0.2227, 0.5717, 0.31], ["H", "2i", 0.2064, 0.0937, 0.087], ["H", "2i", 0.1895, 0.0754, 0.4675], ["H", "2i", 0.3442, 0.2886, 0.5465], ["H", "2i", 0.4117, 0.4528, 0.9084], ["H", "2i", 0.5117, 0.2903, 0.0465], ["H", "2i", 0.5437, 0.4731, 0.403], ["W", "2i", 0.4703, 0.9298, 0.2471], ["C", "2i", 0.0677, 0.3712, 0.217], ["C", "2i", 0.0841, 0.3543, 0.3212], ["C", "2i", 0.1682, 0.2099, 0.0916], ["C", "2i", 0.1835, 0.4784, 0.3629], ["C", "2i", 0.255, 0.8372, 0.1737], ["C", "2i", 0.2831, 0.3915, 0.9539], ["C", "2i", 0.2717, 0.1727, 0.4336], ["C", "2i", 0.2781, 0.2311, 0.3319], ["C", "2i", 0.2843, 0.1456, 0.2501], ["C", "2i", 0.2827, 0.8509, 0.3677], ["C", "2i", 0.298, 0.9926, 0.6792], ["C", "2i", 0.3367, 0.3023, 0.0287], ["C", "2i", 0.3483, 0.2803, 0.473], ["C", "2i", 0.3456, 0.2607, 0.7425], ["C", "2i", 0.35, 0.006, 0.8772], ["C", "2i", 0.4099, 0.4012, 0.3946], ["O", "2i", 0.1456, 0.7759, 0.1321], ["O", "2i", 0.1615, 0.9574, 0.6374], ["O", "2i", 0.1835, 0.7975, 0.4347], ["O", "2i", 0.2385, 0.3703, 0.7334], ["O", "2i", 0.2514, 0.9751, 0.9492], ["O", "2i", 0.4777, 0.3193, 0.3177]], "relaxed_in": "r²SCAN+rVV10", "starting_structure": "a measured one from the Crystallography Open Database"}, "values": {"mean_charges_e": {"N": -1.26, "H": 0.06, "W": 1.65, "C": 0.37, "O": -1.18}, "charges_of_unlike_sites_e": {"H1": 0.05, "H2": 0.06, "H3": 0.06, "H4": 0.02, "H5": 0.06, "H6": 0.05, "H7": 0.02, "H8": 0.08, "H9": 0.1, "H10": 0.07, "H11": 0.05, "H12": 0.05, "H13": 0.05, "C1": 0.29, "C2": 0.02, "C3": 0.35, "C4": 0.01, "C5": 0.84, "C6": -0.06, "C7": -0.06, "C8": 0.45, "C9": 0.37, "C10": 0.87, "C11": 0.88, "C12": -0.07, "C13": -0.07, "C14": 0.81, "C15": 0.85, "C16": 0.47, "O1": -1.2, "O2": -1.2, "O3": -1.2, "O4": -1.22, "O5": -1.2, "O6": -1.04}, "mean_basin_volumes_Å3": {"N": 11.3, "H": 6.8, "W": 13.1, "C": 10.0, "O": 18.3}}, "ground_state": {"method": "r²SCAN+rVV10", "program": "our DFT code", "energy_above_hull_meV_per_atom": 375, "magnetic_order": "none"}, "notes_on_the_results": {"notes": ["The remaining notes are on the crystal's structure and ground state.", "Its volume ends 6% smaller than in the measured structure from which it began. The calculation leaves out thermal and zero-point expansion."]}, "run_times": {"this_property": ["Our DFT code, r²SCAN+rVV10 single point with Bader charges (74 atoms, 60 k-points): 1.7 min on 16 vCPUs (Intel Xeon)."]}}